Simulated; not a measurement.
{"formula": "TiVCu", "space_group": "P4/nmm", "property": "optical response and colour of a metal", "method": {"name": "r²SCAN", "program": "dft", "known_error": "In our tests on 21 metals, its reflectance near 633 nm missed the measured one by 4 percentage points in the median, but by 19 to 28 in copper, TiN and AuAl₂, and in an earlier test by 38 in VN."}, "notes": ["The spectrum is that of independent particles, without local fields or spin–orbit coupling. The free electrons' damping isn't calculated, but taken as 0.1 eV. The transitions between bands are smeared by 0.1 eV, and their lifetimes, which would smooth peaks and dips, are left out.", "A reflectance is a flat surface's at normal incidence, and the colour is that of its mirror reflection in daylight. They and ε are means over polarisations. The film is free-standing and has that mean ε, and the sunlight is AM1.5G. The sphere is far smaller than the wavelength, and a value for a range is a mean over photon energy. The dip is the lowest clear local minimum from 390 to 750 nm, and its place is only rough.", "The lowest plasmon is taken as the first energy at which ε₁ rises through zero with an ε₂ under 2, or under 5 if that zero is sharp. The strongest peak of energy loss can lie far higher. Over 8 eV ε₁ often grazes zero, so the plasmon can be many eV wide, and another zero could have counted. Its energy hasn't been tested against measurement.", "The remaining notes are on the crystal's structure and ground state.", "r²SCAN can give a metal moments that are too large, or that the real one lacks, and can choose the wrong order."], "caution": "Some of these results are doubtful; see the notes after them.", "structure": {"origin_choice": 2, "cell": {"a": 3.108, "c": 8.7}, "sites": [["Ti", "2c", 0.25, 0.25, 0.2382], ["V", "2c", 0.25, 0.25, 0.5802], ["Cu", "2c", 0.25, 0.25, 0.9269]], "relaxed_in": "r²SCAN", "starting_structure": "a calculated one from the Alexandria database"}, "values": {"unscreened_plasma_energy_of_free_electrons_eV": 3.0, "polarisation_of_plasmon_and_onset": "across c", "lowest_plasmon_eV": 16.11, "interband_onset_eV": null, "reflectance_percent": {"450 nm": 54, "550 nm": 57, "633 nm": 56, "650 nm": 55}, "permittivity_at_633_nm": {"ε1": 7.5, "ε2": 28}, "dip_in_reflectance": {"wavelength_nm": 420, "reflectance_percent": 53}, "interband_ε2": {"0.5 eV": 60, "0.75 eV": 35, "1 eV": 27, "1.25 eV": 28, "1.5 eV": 25, "2 eV": 28, "3 eV": 20, "5 eV": 8.5}, "colour_CIELAB": {"L*": 80, "a*": -1, "b*": 2, "C*": 2}, "sunlight_absorbed_by_an_opaque_piece_percent": 43, "daylight_through_a_10_nm_film_percent": 16, "width_of_hyperbolic_range_eV": null, "absorption_of_a_small_sphere_in_water_um2_per_um3": {"400 to 700 nm": 11, "700 to 1350 nm": 4.4}, "mean_interband_ε2_from_800_to_2500_nm": 32}, "ground_state": {"method": "r²SCAN", "program": "dft", "energy_above_hull_meV_per_atom": 0, "magnetic_order": "antiferromagnetic"}, "notes_on_the_results": {"notes": ["The free electrons' plasma energy is 3.00 eV (3.4 across c and 2.0 along c). The plasmon is given for light polarised across c, where the crystal conducts best. That polarisation's ε₁ first rises through zero at 0.97 eV, but with an ε₂ of 26 that is too damped to count as a plasmon. The lowest zero that is sharp, or has little loss, is the plasmon at 16.11 eV.", "For light polarised across c, the ε₂ of the transitions between bands is already over 1 at 0.3 eV, the lowest energy that is looked at, so no onset is given. A clear window, in which it stays under 1 just above the plasmon, is looked for only where the plasmon lies under 5 eV.", "At 633 nm, depending on the polarisation, the reflectance runs from 52 to 59%, a contrast of 6 points by the unrounded values.", "The absorption of a small sphere of it in water has no strong, clear peak between 0.5 and 5 eV, but rises to 58 μm² per μm³ by 5 eV. The sphere's plasmon needs ε₁ near −3.5 and a small ε₂.", "From 2.41 eV to 3.23 eV, ε₁ is negative for one polarisation and positive for another, and that is the widest of several such stretches. But to count as hyperbolic it has to be larger in size than ε₂ in both, and no such range is 0.05 eV wide. Within that stretch it comes nearest at 2.61 eV, where ε is 1.6 + 21i across c and −3.9 + 25i along c.", "r²SCAN puts the filled d bands of Cu too high, so any transitions from them begin too low, in a true metal by some tenths of an eV. These are the figures of the magnetic order that is given, and can change much with that order. The plasma energy and colour can be far off if the moments are false. Its magnetic order, with its orbitals, has less symmetry than the structure, and so adds to any difference between polarisations. Domains, or warmth, would average that part out.", "The order of its spins splits polarisations that the structure makes alike, so its contrast between polarisations and any hyperbolic range may owe something to that order, and aren't given as values.", "The remaining notes are on the crystal's structure and ground state.", "In its magnetic order, a distortion strains the crystal by up to 0.7%, which is averaged out in the structure that is given."]}, "run_times": {"this_property": ["r²SCAN single point with independent-particle optics (12 atoms, 512 k-points, 93 empty bands, k·p interpolation between the k-points, spin-polarised): 45 min on 16 vCPUs (AMD EPYC)."]}}